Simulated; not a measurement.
{"material": "Cr(110) on Ti-ended Ti₂SnC(0001) (211 MAX structure)", "family": "metal films on conducting carbides and nitrides", "design": {"metal": "Cr(110)", "substrate": "Ti2SnC(0001):Ti"}, "interface": "Cr(110) on Ti-ended Ti₂SnC(0001) (211 MAX structure)", "metal_structure": "bcc", "model": "A clean film on a clean face, at 0 K. It is strained to a common cell with at least six of its atoms to a layer, and never to a smaller one or a multiple of that, even where the two lattices match, so it usually meets the face at many different sites. The work of adhesion is the work to part them, or twice the metal's surface energy if that is less. The contact angle follows from it by the Young–Dupré equation.", "method": "r²SCAN+rVV10 with PAW at 450 eV, in our DFT code. The learned potential PET-MAD searched for the face's reconstruction and the film's placing, and DFT relaxed the lowest that it found, with the ceramic's lower half held and the film's outer layers rigid. There is no dipole correction. Each material's crystal and surface energy, and an insulator's band edges, were calculated once beforehand, and aren't among this design's timed runs.", "check_against_measurements": {"summary": "The work of adhesion was compared with published wetting, mostly read at second hand (Samsonov 1980, Xiao 1996, Nicholas 1998, Frage 2002, and others). Nearly all is of liquid drops, whose works were divided by 0.78, the median ratio of the liquids' measured tensions to the calculated surface energies. Only six pairs on these crystals were scored, too few for a verdict. Changes between Ag, Cu, Co and Ni on TiN were 0.89 J/m² off, against 1.68 for predicting none. The one change of substrate was 2.7 J/m² off, against a single doubtful angle for Co on ZrN, so the least change is supported only for a change of metal. On TiN and TiC, Ag, Cu, Co and Sn came out 0.5 to 1.2 J/m² too high. Pairs that reacted in the laboratory or were disputed were left out, though some are allowed here, such as Co on TiC. The angle was not scored, and the height is unchecked. Those six are all on the rock salt structure. Two that were found later, Cu on Mo₂C and Ag on Ti₂SnC, were missed by 0.1 and 0.2 J/m². The second was calculated to wet fully, so its value is just twice silver's surface energy. The other structures are unchecked, as are films of Sb, Bi and compounds.", "properties": {"work of adhesion": {"bar": "missed, with an error in a change of 1.30 J/m² where at most 0.45 was allowed, on 4 independent changes where 8 were needed", "least_change_taken_as_resolved": "1.5 J/m²"}}}, "warnings": ["This face's ending names its highest atoms, or an ionic crystal's highest cation, which needn't make up its whole outer plane.", "This method makes chromium far too magnetic, with 2.4 to 2.8 μB inside test films and a lattice constant of 2.945 Å in our DFT code, and 2.7 μB and 2.950 Å for the crystal in VASP, against a measured 0.62 μB and 2.884 Å (as quoted by Harris-Lee et al. 2021, arXiv:2103.02532). Held nonmagnetic, in cells of other strains, its surface energy was a quarter higher, and its work to part about 0.1 J/m² higher on three oxides and 1.0 higher on one nitride. So its values needn't be real chromium's.", "The pair was screened for reactions by a potential with no spin, which can miss this metal's."], "work_of_adhesion_J_per_m2": 4.67, "work_to_part_J_per_m2": 4.67, "work_to_part_before_sides_relax_J_per_m2": 4.74, "work_to_part_by_PET_MAD_J_per_m2": 4.91, "given_back_as_sides_relax_J_per_m2": {"film": 0.04, "ceramic": 0.03}, "contact_angle_degrees": 61, "metal_surface_energy_J_per_m2": 3.13, "ceramic_surface_energy_mean_of_both_faces_J_per_m2": 2.21, "first_layer_above_highest_ceramic_atom_angstrom": 2.4, "first_layer_to_nearest_ceramic_atom": {"Cr–Ti": {"least_angstrom": 2.56, "mean_angstrom": 2.71, "film_atoms": 16, "film_atoms_near_the_least": 16, "near_means_within_angstrom": 0.35}, "Cr–C": {"least_angstrom": 3.52, "mean_angstrom": 3.72, "film_atoms": 16, "film_atoms_near_the_least": 14, "near_means_within_angstrom": 0.35}, "Cr–Sn": {"least_angstrom": 7.03, "mean_angstrom": 7.06, "film_atoms": 16, "film_atoms_near_the_least": 16, "near_means_within_angstrom": 0.35}}, "in_the_top_angstrom_of_a_cell_of_the_bare_face": "1 Ti", "area_angstrom2": 94.9, "film_principal_strains": [0.0155, -0.0477], "angle_as_laid_between_film_shortest_in_plane_bond_and_face_shortest_repeat_degrees": 7.6, "k_mesh": [3, 2, 1], "crystals": ["Ti₂SnC is indexed in P63/mmc, with a = 3.156 Å, c = 13.692 Å, as DFT relaxed it. It started from the Materials Project's entry mp-3871, which PET-MAD relaxed first."], "structure_relaxed_by_PET_MAD": {"cell_angstrom": [[6.312, 5.467, 0.0], [-7.89, 8.2, 0.0], [0.0, 0.0, 30.971]], "elements": ["Ti", "Ti", "Ti", "Ti", "Ti", "Ti", "Ti", "Ti", "Ti", "Ti", "Ti", "C", "C", "C", "C", "C", "C", "C", "C", "C", "C", "C", "Ti", "Ti", "Ti", "Ti", "Ti", "Ti", "Ti", "Ti", "Ti", "Ti", "Ti", "Sn", "Sn", "Sn", "Sn", "Sn", "Sn", "Sn", "Sn", "Sn", "Sn", "Sn", "Ti", "Ti", "Ti", "Ti", "Ti", "Ti", "Ti", "Ti", "Ti", "Ti", "Ti", "C", "C", "C", "C", "C", "C", "C", "C", "C", "C", "C", "Ti", "Ti", "Ti", "Ti", "Ti", "Ti", "Ti", "Ti", "Ti", "Ti", "Ti", "Sn", "Sn", "Sn", "Sn", "Sn", "Sn", "Sn", "Sn", "Sn", "Sn", "Sn", "Cr", "Cr", "Cr", "Cr", "Cr", "Cr", "Cr", "Cr", "Cr", "Cr", "Cr", "Cr", "Cr", "Cr", "Cr", "Cr", "Cr", "Cr", "Cr", "Cr", "Cr", "Cr", "Cr", "Cr", "Cr", "Cr", "Cr", "Cr", "Cr", "Cr", "Cr", "Cr", "Cr", "Cr", "Cr", "Cr", "Cr", "Cr", "Cr", "Cr", "Cr", "Cr", "Cr", "Cr", "Cr", "Cr", "Cr", "Cr", "Cr", "Cr", "Cr", "Cr", "Cr", "Cr", "Cr", "Cr", "Cr", "Cr", "Cr", "Cr", "Cr", "Cr", "Cr", "Cr"], "positions_angstrom": [[-4.77, 6.408, 17.191], [-3.195, 9.173, 17.192], [-3.178, 3.629, 17.192], [-1.595, 6.353, 17.201], [0.064, 9.081, 17.181], [4.753, 6.379, 17.151], [-0.056, 3.606, 17.162], [1.645, 6.313, 17.165], [-1.527, 11.868, 17.177], [-6.374, 9.166, 17.158], [3.173, 3.657, 17.157], [-4.751, 8.232, 16.015], [-3.137, 10.946, 16.004], [-3.169, 5.471, 16.026], [-1.579, 8.201, 16.049], [0.016, 10.919, 16.012], [-1.598, 2.727, 15.967], [-0.009, 5.452, 16.021], [1.592, 8.168, 15.99], [-7.884, 8.205, 15.971], [1.562, 2.751, 15.974], [3.179, 5.455, 15.967], [-3.162, 7.305, 14.943], [-1.565, 10.014, 14.931], [-1.597, 4.567, 14.913], [-0.009, 7.273, 14.928], [1.581, 10.023, 14.919], [-0.006, 1.824, 14.877], [1.566, 4.554, 14.896], [3.155, 7.279, 14.886], [-6.299, 7.291, 14.909], [-4.734, 10.036, 14.908], [4.754, 4.545, 14.891], [-4.727, 6.374, 12.562], [-3.15, 9.105, 12.564], [-3.157, 3.642, 12.555], [-1.582, 6.379, 12.564], [0.001, 9.102, 12.564], [4.737, 6.368, 12.544], [-0.005, 3.646, 12.551], [1.572, 6.373, 12.552], [-1.568, 11.831, 12.554], [-6.304, 9.105, 12.552], [3.157, 3.639, 12.55], [-3.156, 7.289, 10.214], [-1.578, 10.022, 10.214], [-1.578, 4.556, 10.214], [0.0, 7.289, 10.214], [1.578, 10.022, 10.214], [0.0, 1.822, 10.214], [1.578, 4.556, 10.214], [3.156, 7.289, 10.214], [-6.312, 7.289, 10.214], [-4.734, 10.022, 10.214], [4.734, 4.556, 10.214], [-4.734, 8.2, 9.098], [-3.156, 10.933, 9.098], [-3.156, 5.467, 9.098], [-1.578, 8.2, 9.098], [-0.0, 10.933, 9.098], [-1.578, 2.733, 9.098], [-0.0, 5.467, 9.098], [1.578, 8.2, 9.098], [6.312, 5.467, 9.098], [1.578, 2.733, 9.098], [3.156, 5.467, 9.098], [-4.734, 6.378, 7.999], [-3.156, 9.111, 7.999], [-3.156, 3.644, 7.999], [-1.578, 6.378, 7.999], [0.0, 9.111, 7.999], [4.734, 6.378, 7.999], [0.0, 3.644, 7.999], [1.578, 6.378, 7.999], [-1.578, 11.844, 7.999], [-6.312, 9.111, 7.999], [3.156, 3.644, 7.999], [-3.151, 7.286, 5.5], [-1.573, 10.019, 5.5], [-1.573, 4.552, 5.5], [0.005, 7.286, 5.5], [1.583, 10.019, 5.5], [0.005, 1.819, 5.5], [1.583, 4.552, 5.5], [3.161, 7.286, 5.5], [-6.307, 7.286, 5.5], [-4.729, 10.019, 5.5], [4.739, 4.552, 5.5], [1.814, 9.455, 19.48], [5.12, 12.11, 19.627], [-0.122, 11.322, 19.472], [3.062, 14.025, 19.591], [-2.114, 13.415, 19.407], [1.101, 16.083, 19.436], [-4.066, 15.614, 19.416], [-0.774, 18.299, 19.449], [4.588, 9.748, 19.459], [1.204, 7.141, 19.507], [2.63, 11.648, 19.511], [-0.858, 9.075, 19.541], [0.57, 13.621, 19.444], [-2.826, 11.012, 19.469], [-1.401, 15.777, 19.43], [-4.71, 13.212, 19.454], [3.469, 10.702, 21.447], [0.333, 8.011, 21.466], [1.447, 12.73, 21.435], [-1.694, 10.027, 21.454], [-0.505, 14.794, 21.382], [-3.676, 12.072, 21.405], [-2.426, 16.868, 21.396], [-5.598, 14.155, 21.41], [2.899, 8.346, 21.406], [6.045, 11.076, 21.453], [0.879, 10.377, 21.428], [4.037, 13.101, 21.483], [-1.125, 12.411, 21.393], [2.037, 15.13, 21.44], [-3.052, 14.48, 21.377], [0.102, 17.209, 21.42], [1.874, 9.346, 23.388], [5.03, 12.079, 23.388], [-0.099, 11.396, 23.388], [3.058, 14.129, 23.388], [-2.071, 13.446, 23.388], [1.085, 16.179, 23.388], [-4.044, 15.496, 23.388], [-0.888, 18.229, 23.388], [4.438, 9.688, 23.389], [1.282, 6.954, 23.389], [2.466, 11.738, 23.389], [-0.69, 9.004, 23.389], [0.493, 13.788, 23.389], [-2.663, 11.054, 23.389], [-1.479, 15.838, 23.389], [-4.636, 13.104, 23.389], [3.452, 10.713, 25.471], [0.296, 7.979, 25.471], [1.48, 12.763, 25.471], [-1.677, 10.029, 25.471], [-0.493, 14.813, 25.471], [-3.649, 12.079, 25.471], [-2.466, 16.863, 25.471], [-5.622, 14.129, 25.471], [2.86, 8.321, 25.471], [6.016, 11.054, 25.471], [0.888, 10.371, 25.471], [4.044, 13.104, 25.471], [-1.085, 12.421, 25.471], [2.071, 15.154, 25.471], [-3.057, 14.471, 25.471], [0.099, 17.204, 25.471]]}, "structure_relaxed_by_DFT": {"cell_angstrom": [[6.312, 5.467, 0.0], [-7.89, 8.2, 0.0], [0.0, 0.0, 30.971]], "elements": ["Ti", "Ti", "Ti", "Ti", "Ti", "Ti", "Ti", "Ti", "Ti", "Ti", "Ti", "C", "C", "C", "C", "C", "C", "C", "C", "C", "C", "C", "Ti", "Ti", "Ti", "Ti", "Ti", "Ti", "Ti", "Ti", "Ti", "Ti", "Ti", "Sn", "Sn", "Sn", "Sn", "Sn", "Sn", "Sn", "Sn", "Sn", "Sn", "Sn", "Ti", "Ti", "Ti", "Ti", "Ti", "Ti", "Ti", "Ti", "Ti", "Ti", "Ti", "C", "C", "C", "C", "C", "C", "C", "C", "C", "C", "C", "Ti", "Ti", "Ti", "Ti", "Ti", "Ti", "Ti", "Ti", "Ti", "Ti", "Ti", "Sn", "Sn", "Sn", "Sn", "Sn", "Sn", "Sn", "Sn", "Sn", "Sn", "Sn", "Cr", "Cr", "Cr", "Cr", "Cr", "Cr", "Cr", "Cr", "Cr", "Cr", "Cr", "Cr", "Cr", "Cr", "Cr", "Cr", "Cr", "Cr", "Cr", "Cr", "Cr", "Cr", "Cr", "Cr", "Cr", "Cr", "Cr", "Cr", "Cr", "Cr", "Cr", "Cr", "Cr", "Cr", "Cr", "Cr", "Cr", "Cr", "Cr", "Cr", "Cr", "Cr", "Cr", "Cr", "Cr", "Cr", "Cr", "Cr", "Cr", "Cr", "Cr", "Cr", "Cr", "Cr", "Cr", "Cr", "Cr", "Cr", "Cr", "Cr", "Cr", "Cr", "Cr", "Cr"], "positions_angstrom": [[-4.751, 6.394, 17.074], [-3.178, 9.127, 17.081], [-3.165, 3.629, 17.084], [-1.587, 6.358, 17.087], [0.039, 9.1, 17.084], [4.745, 6.389, 17.058], [-0.036, 3.62, 17.073], [1.625, 6.352, 17.066], [-1.548, 11.868, 17.061], [-6.362, 9.145, 17.066], [3.168, 3.643, 17.056], [-4.752, 8.215, 15.951], [-3.139, 10.939, 15.955], [-3.165, 5.466, 15.959], [-1.572, 8.201, 15.974], [0.012, 10.928, 15.955], [-1.592, 2.735, 15.917], [0.003, 5.457, 15.962], [1.585, 8.186, 15.939], [-7.897, 8.206, 15.924], [1.571, 2.747, 15.931], [3.171, 5.454, 15.932], [-3.155, 7.297, 14.863], [-1.572, 10.019, 14.858], [-1.59, 4.563, 14.845], [-0.002, 7.281, 14.855], [1.579, 10.022, 14.843], [-0.004, 1.829, 14.823], [1.57, 4.555, 14.836], [3.155, 7.285, 14.83], [-6.304, 7.291, 14.838], [-4.735, 10.026, 14.847], [4.744, 4.55, 14.829], [-4.726, 6.376, 12.529], [-3.153, 9.111, 12.533], [-3.154, 3.644, 12.525], [-1.578, 6.379, 12.532], [0.004, 9.108, 12.532], [4.737, 6.374, 12.519], [-0.004, 3.649, 12.524], [1.577, 6.376, 12.525], [-1.569, 11.839, 12.528], [-6.309, 9.112, 12.524], [3.156, 3.643, 12.527], [-3.156, 7.289, 10.214], [-1.578, 10.022, 10.214], [-1.578, 4.556, 10.214], [0.0, 7.289, 10.214], [1.578, 10.022, 10.214], [0.0, 1.822, 10.214], [1.578, 4.556, 10.214], [3.156, 7.289, 10.214], [-6.312, 7.289, 10.214], [-4.734, 10.022, 10.214], [4.734, 4.556, 10.214], [-4.734, 8.2, 9.098], [-3.156, 10.933, 9.098], [-3.156, 5.467, 9.098], [-1.578, 8.2, 9.098], [-0.0, 10.933, 9.098], [-1.578, 2.733, 9.098], [-0.0, 5.467, 9.098], [1.578, 8.2, 9.098], [6.312, 5.467, 9.098], [1.578, 2.733, 9.098], [3.156, 5.467, 9.098], [-4.734, 6.378, 7.999], [-3.156, 9.111, 7.999], [-3.156, 3.644, 7.999], [-1.578, 6.378, 7.999], [0.0, 9.111, 7.999], [4.734, 6.378, 7.999], [0.0, 3.644, 7.999], [1.578, 6.378, 7.999], [-1.578, 11.844, 7.999], [-6.312, 9.111, 7.999], [3.156, 3.644, 7.999], [-3.151, 7.286, 5.5], [-1.573, 10.019, 5.5], [-1.573, 4.552, 5.5], [0.005, 7.286, 5.5], [1.583, 10.019, 5.5], [0.005, 1.819, 5.5], [1.583, 4.552, 5.5], [3.161, 7.286, 5.5], [-6.307, 7.286, 5.5], [-4.729, 10.019, 5.5], [4.739, 4.552, 5.5], [1.849, 9.414, 19.484], [5.091, 12.113, 19.608], [-0.114, 11.363, 19.46], [3.039, 14.067, 19.591], [-2.077, 13.444, 19.422], [1.068, 16.124, 19.447], [-4.055, 15.573, 19.438], [-0.83, 18.281, 19.458], [4.507, 9.729, 19.459], [1.272, 7.071, 19.535], [2.552, 11.705, 19.52], [-0.772, 9.034, 19.557], [0.519, 13.696, 19.478], [-2.724, 11.04, 19.446], [-1.464, 15.805, 19.432], [-4.638, 13.183, 19.442], [3.472, 10.718, 21.611], [0.307, 8.011, 21.63], [1.473, 12.746, 21.611], [-1.694, 10.041, 21.608], [-0.497, 14.805, 21.574], [-3.658, 12.089, 21.564], [-2.447, 16.876, 21.571], [-5.605, 14.16, 21.585], [2.878, 8.351, 21.593], [6.046, 11.071, 21.609], [0.888, 10.383, 21.603], [4.046, 13.106, 21.641], [-1.096, 12.419, 21.574], [2.054, 15.149, 21.594], [-3.052, 14.486, 21.569], [0.107, 17.213, 21.565], [1.878, 9.356, 23.694], [5.034, 12.089, 23.694], [-0.095, 11.406, 23.694], [3.061, 14.139, 23.694], [-2.067, 13.456, 23.694], [1.089, 16.189, 23.694], [-4.04, 15.505, 23.694], [-0.884, 18.239, 23.694], [4.442, 9.697, 23.694], [1.286, 6.964, 23.694], [2.47, 11.747, 23.694], [-0.686, 9.014, 23.694], [0.497, 13.797, 23.694], [-2.659, 11.064, 23.694], [-1.475, 15.847, 23.694], [-4.632, 13.114, 23.694], [3.456, 10.722, 25.776], [0.3, 7.989, 25.776], [1.483, 12.772, 25.776], [-1.673, 10.039, 25.776], [-0.489, 14.822, 25.776], [-3.645, 12.089, 25.776], [-2.462, 16.872, 25.776], [-5.618, 14.139, 25.776], [2.864, 8.33, 25.776], [6.02, 11.064, 25.776], [0.892, 10.38, 25.776], [4.048, 13.114, 25.776], [-1.081, 12.43, 25.776], [2.075, 15.164, 25.776], [-3.054, 14.48, 25.776], [0.103, 17.214, 25.776]]}, "notes_on_the_results": {"warnings": ["The ceramic itself would cleave for less than the work of adhesion, at 4.43 J/m²."]}, "run_times": ["search of a film's placings with PET-MAD (152 atoms): 61 s on 16 vCPUs (Intel Xeon).", "r²SCAN+rVV10 relaxation of a slab in our DFT code (152 atoms): 1,507 s on 60 vCPUs (AMD EPYC).", "r²SCAN+rVV10 relaxation of a slab in our DFT code, 5 runs (64 to 88 atoms): 48 to 327 s each on 16 vCPUs (AMD EPYC, Intel Xeon)."]}